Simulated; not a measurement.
{"formula": "YbPuO4", "space_group": "R-3m", "property": "magnetic ground state among collinear orders", "method": {"name": "r²SCAN+U (U = 1 eV on Pu)", "program": "dft", "known_error": "Our tests don't give its error for the magnetic order of a compound of Np or Pu, and it can choose the wrong order, or give one to a crystal that really has none."}, "notes": ["The moments are spins alone, and a site's is that within a sphere whose radius is about 0.4 of its atom's shortest bond.", "A label such as O1 counts that element's sites, in the structure's order.", "The values with spin–orbit coupling rest on a further run, with no atom moved and the spins started along c. All the others leave it out. A small change in an actinide's spin doesn't show that the coupling matters little.", "r²SCAN binds trivalent Yb too weakly, by about 0.6 eV for each Yb atom beyond its usual error, and divalent YbCl₂ by 0.4, in our tests against measurement. It also puts Yb's filled 4f levels too high, which narrows the gap of a compound of divalent Yb or closes it.", "The moments on plutonium are the spins alone, without the orbital moment, which opposes the spin and is usually as large or larger. The real moments on plutonium, and their order, may be quite different, or they may vanish.", "Beside the open 4f shell of trivalent Ce, Eu or Yb, the gap in r²SCAN+U usually opens at the 4f levels, and was 4 to 8 times too narrow in our tests on five oxides.", "With spin–orbit coupling a gap in r²SCAN+U is usually too narrow, so it needn't be nearer the real one than the gap without."], "caution": "Some of these results are doubtful; see the notes after them.", "values": {"magnetic_order": "ferrimagnetic", "kind_of_order_is_decided_in_this_method": true, "net_moment_μB_per_formula_unit": 2.0, "magnetisation_T": 0.31, "site_moments_μB": {"Yb": -0.91, "Pu": 2.91, "O1": -0.07, "O2": -0.16}, "with_spin_orbit": {"sizes_of_spin_moments_μB": {"Yb": 0.84, "Pu": 2.75, "O": 0.09}, "net_spin_moment_μB_per_formula_unit": 1.98}, "without_it_on_the_same_k_points": {"sizes_of_spin_moments_μB": {"Yb": 0.91, "Pu": 2.91, "O": 0.12}, "net_spin_moment_μB_per_formula_unit": 2.0}, "list_of_orders": [{"order": "the ground state's order (spins opposed in none of the Pu–Pu pairs at 3.82 Å, none at 6.26 Å and all of the Pu–Yb pairs at 3.67 Å)", "energy_meV_per_magnetic_atom": 0}, {"order": "spins opposed in none of the Pu–Pu pairs at 3.82 Å, all at 6.26 Å and half of the Pu–Yb pairs at 3.67 Å", "energy_meV_per_magnetic_atom": 5.3}, {"order": "spins opposed in 2/3 of the Pu–Pu pairs at 3.82 Å, 2/3 at 6.26 Å and 2/3 of the Pu–Yb pairs at 3.67 Å", "energy_meV_per_magnetic_atom": 11.2}]}, "structure": {"cell": {"a": 3.82, "c": 17.567}, "sites": [["Yb", "3a", 0, 0, 0], ["Pu", "3b", 0, 0, 0.5], ["O", "6c", 0, 0, 0.1299], ["O", "6c", 0, 0, 0.3795]], "relaxed_in": "r²SCAN+U (U = 1 eV on Pu)", "starting_structure": "a calculated one from the Alexandria database"}, "ground_state": {"method": "r²SCAN+U", "program": "dft", "energy_above_hull_meV_per_atom": 0}, "notes_on_the_results": {"notes": ["By their coarse meshes of k-points, the list's energies can be several meV off.", "Spins are opposed in all of the Pu–Yb pairs at 3.67 Å and in none of the Pu–Pu pairs at 3.82 Å.", "This is the lowest state found from eight collinear starts. The list's distances and energies, per Yb or Pu atom, are from rougher runs with fewer k-points, on the structure relaxed from parallel spins. Some spins of a parallel start turned over by themselves, so there is no relaxed parallel state to compare with. The list leaves out further states, from +11.8 up.", "The electrons with a U may settle in several states, and this is the lowest that a search found in this cell."]}}